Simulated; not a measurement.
{"formula": "Na3Cd3RuO8", "space_group": "R-3m", "property": "magnetic ground state among collinear orders", "method": {"name": "r²SCAN", "program": "dft", "known_error": "On oxides and halides that come out as metals without a U in our tests, it told rightly whether a magnet has a net moment or is an antiferromagnet in 25 of 44, and gave moments to 32 of 38 that have no magnetic order. Its competing phases and elements may have used any of our builds. Put on one zero, their energies agreed within 0.13 meV per atom in nine of ten, but about one magnetic run in fifty ended in another state."}, "notes": ["The moments are spins alone, and a site's is that within a sphere whose radius is about 0.4 of its atom's shortest bond. That holds only a third to three quarters of a 4d or 5d ion's spin.", "A label such as O1 counts that element's sites, in the structure's order.", "The polarisation is averaged over about 0.1 eV.", "Without a U, r²SCAN can turn an insulating oxide or halide with moments into a metal.", "r²SCAN can give a metal moments that are too large, or that the real one lacks, and can choose the wrong order."], "caution": "Some of these results are doubtful; see the notes after them.", "structure": {"cell": {"a": 6.61, "c": 15.984}, "sites": [["Na", "9d", 0.5, 0, 0.5], ["Cd", "9e", 0.5, 0, 0], ["Ru", "3a", 0, 0, 0], ["O", "6c", 0, 0, 0.2656], ["O", "18h", 0.1367, 0.8633, 0.0681]], "relaxed_in": "r²SCAN", "starting_structure": "a calculated one from the Alexandria database"}, "values": {"magnetic_order": "ferromagnetic", "kind_of_order_is_decided_in_this_method": true, "net_moment_μB_per_formula_unit": 1.0, "magnetisation_T": 0.058, "site_moments_μB": {"Ru": 0.73, "O1": -0.09}, "spin_polarisation_at_fermi_level_percent": 100, "whole_band_gap_of_the_insulating_spin_eV": 1.02, "list_of_orders": [{"order": "parallel spins", "energy_meV_per_magnetic_atom": 0}, {"order": "spins opposed in all of the Ru–Ru pairs at 6.55 Å", "energy_meV_per_magnetic_atom": 11.3}, {"order": "spins opposed in 1/6 of the Ru–Ru pairs at 6.55 Å", "energy_meV_per_magnetic_atom": 23}, {"order": "spins opposed in 1/3 of the Ru–Ru pairs at 6.55 Å", "energy_meV_per_magnetic_atom": 51}]}, "ground_state": {"method": "r²SCAN", "program": "dft", "energy_above_hull_meV_per_atom": 61}, "notes_on_the_results": {"notes": ["By their coarse meshes of k-points, the list's energies can be several meV off.", "This is the lowest state found from eight collinear starts. The list's distances and energies, per Ru, are from rougher runs with fewer k-points, on the structure relaxed from parallel spins. With the full k-points, and relaxed only where that promised a gain, the best other state lies 11.3 meV per Ru higher. The list leaves out further states, from +59 up.", "The Ru ions lie on a symmetry axis and, by a rough count from the net moment, may have their d level partly filled. Uniform strains that split it led to no clearly lower state, but no run started from a Jahn–Teller distortion that alternates from ion to ion. So r²SCAN could have missed a gap that needs such a distortion, or an order of the orbitals or charges.", "It is a half-metal, with its gap in the minority spin.", "The ground state leaves out spin–orbit coupling, which is strong on Ru, and can change or remove the moments, and with them the order and any gap."]}}